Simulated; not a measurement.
{"property": "binding of a point defect to a dislocation", "host": "AlSb", "host_structure": "zinc-blende", "dislocation": "90° Shockley partial", "burgers_vector": "1/6⟨112⟩, 2.52 Å long", "line": "⟨110⟩", "glide_plane": "{111}", "core": "Al core", "form": "glide set, with the double-period reconstruction", "defect": "Cd in place of Al", "series": ["Substitutes for Al, and its vacancy, at the 90° Shockley partial (Al core; double period) in AlSb, by defect", "Cd in place of Al at the dislocations of AlSb, by dislocation"], "definition": "The defect's energy in the perfect crystal less that at its best place found at the core, each over the same cell without it, so that a positive value means attraction. The defect is defined by the atoms added and removed, and may take any shape. The main value has the Fermi level at the middle of each method's own gap, and on each side the charge that HSE06 makes stable there, among those found. The cores' own bands keep their filling.", "cell": "A periodic cell of 576 atoms, 17.5 Å long along the line, has two straight dislocations of opposite sign, joined by a ribbon of intrinsic stacking fault. Each lies 21 Å from the nearest other, and the cell was strained to cancel its mean stress, except along the line. The two cores are chemically unlike, and can carry opposite charges, which shifts each one's electrostatic potential. One dislocation takes the defect.", "method": "Plane-wave PAW DFT in our DFT code, at 0 K, with no vibrations or spin–orbit coupling. Every run has a cutoff of 330 eV (the middle of its fade, and below the program's default for many elements), with our DFT code's larger frozen core for Sb, and Gaussian smearing of 0.01 eV. r²SCAN relaxed the structures, at its own lattice. The values in HSE06 and a dielectric-dependent r²SCAN hybrid (9.7% exact exchange, which is 1/ε∞ in r²SCAN) are single points on those. Each supercell's energy follows our DFT code's search for lower electronic states, magnetic ones included. The reference is a perfect supercell of 576 atoms with the same length along the line. Forces are under 0.02 eV/Å, at the k-point (¼, ¼, ¼). Charged cells have Kumagai and Oba's correction, with r²SCAN's static permittivity (a mean of 11.6), and the two cells are aligned by the potential at the atoms farthest from the cores. A charge counts only where our own test finds its carriers bound to the defect, and not spread through the cell or along a core. A carrier that only a hybrid's own relaxation would trap is missed.", "search": "At the core the learned potential PET-MAD made 64 relaxations, from unlike sites and from random leaps. At each charge of the main search another learned potential relaxed 44 starts. DFT relaxed 27 structures: the lowest of those and some sites picked for their strain or bonding, and at other charges its own lowest and some with a bond opened. The perfect crystal was searched likewise, with 4 in DFT.", "known_errors": "This kind of calculation missed its small check against measurements. In Si, r²SCAN binds neutral O 44% and neutral B 90% more strongly than measured, and neutral Au 53% more weakly, though measurements average over sites. A weaker check of sites, mostly against images of nitride alloys, passed with 9 of 10: in eight cases in GaN, AlN and diamond (four from one experiment) r²SCAN puts the solute on the observed side of the core, as its size alone would, and in GaN it picks the dislocation that gathers more Al, but not the one that gathers more Mg. Binding energies in other hosts, and the charge levels, are unchecked. In 15 repeats, a cell with 1.8 times the atoms changed r²SCAN's binding by 0.025 eV (3%) on average, and by up to 0.08 eV (20%) for a charged dopant in GaAs. In 5, a longer line changed it by 0.016 eV (1%) on average. In 29 random cases, two searches from different seeds, one twice as wide and neither with exchanges of atoms, gave main values within 0.05 eV in 25. For a vacancy and an interstitial in SiC they differed by 0.6 and 0.7 eV (19 and 66%). In 6 cases the energy at some charge differed by over 0.1 eV, so the other charges and the levels are less sure. On 67 bindings in 14 semiconductors, r²SCAN in VASP differed by 0.024 eV (2%) on average, and at most by 0.18 eV (43%), for Cu in InP. That leaves out five in which VASP ended in another spin state, and those in which it gave no value. In 58 tests of r²SCAN, PBEsol and RPBE on small cells, these settings gave forces within 0.5% of those at 600 eV with the default cores.", "doubts": ["A charged defect's binding here includes the electrostatic potential of a charged line, which depends on the distance to the other core, and in a real crystal on its screening."], "charge": {"at_the_core": -1, "in_the_perfect_crystal": -1}, "binding_energy_eV": {"r²SCAN": 0.07, "HSE06": 0.08, "dielectric-dependent r²SCAN hybrid": 0.07}, "agreement": "All find attraction. They span 0.01 eV, or 14% of their mean size.", "by_charge": {"+3": {"r²SCAN at the core": "3 Sb + 1 Al at 2.72–3.25 Å, 0.0 μB, but not stable while the clean core is neutral, so the core itself may hold these carriers", "r²SCAN in the perfect crystal": "not calculated"}, "+2": {"r²SCAN at the core": "3 Sb at 2.73–2.75 Å, 1.0 μB, but not stable while the clean core is neutral, so the core itself may hold these carriers", "r²SCAN in the perfect crystal": "not calculated"}, "+1": {"r²SCAN at the core": "3 Sb at 2.74–2.75 Å, 0.0 μB", "r²SCAN in the perfect crystal": "leaves holes in a band"}, "0": {"r²SCAN at the core": "4 Sb at 2.80–2.85 Å, 1.0 μB", "r²SCAN in the perfect crystal": "leaves holes in a band"}, "−1": {"r²SCAN at the core": "4 Sb at 2.81–2.84 Å, 0.0 μB", "r²SCAN in the perfect crystal": "4 Sb at 2.77 Å, 0.0 μB", "binding_eV": {"r²SCAN": 0.07, "HSE06": 0.08}}}, "charge_levels": {"about": "Transitions between the charges that count, in eV above the perfect crystal's valence edge, so with no shallow, hydrogen-like ones. HSE06 has only the charges that r²SCAN makes stable in or near its gap, at the core or in the crystal. The core's are given only within the window in which the clean core stays neutral, as judged by the clean array's bands and by opening a bond to trap two carriers.", "r²SCAN": {"crystal's_gap": 1.52, "in_the_perfect_crystal": "none found", "window": [0.31, 0.85], "at_the_core": {"+1/−1": 0.62}, "binding_eV_with_the_Fermi_level_at_the_window's_ends": [0.68, 0.07]}, "HSE06": {"crystal's_gap": 1.79, "in_the_perfect_crystal": "none found", "window": [0.37, 1.15], "at_the_core": {"+1/−1": 0.8}, "binding_eV_with_the_Fermi_level_at_the_window's_ends": [0.95, 0.08]}}, "by_place": {"about": "r²SCAN's binding at each unlike place that it relaxed, with the charge −1 there and in the perfect crystal. It leaves out 2 where the defect didn't hold that charge or the other dislocation changed, which may be lower.", "columns": ["x from the core's middle (Å)", "y", "the clean site's volume (% over the crystal's)", "nearest atoms", "binding (eV)"], "rows": [[-0.1, -3.4, 5.9, "4 Sb at 2.81–2.84 Å", 0.07], [-3.9, -3.4, 2.8, "4 Sb at 2.81–2.82 Å", 0.03], [0.1, -3.3, 4.8, "4 Sb at 2.79–2.87 Å", 0.01], [10.1, -10.6, 0.0, "4 Sb at 2.77–2.78 Å", 0.0, "between the dislocations"], [2.4, 3.8, -5.2, "4 Sb at 2.74–2.77 Å", -0.52]]}, "structures_in_r²SCAN": {"about": "Of the main states. Atoms are given in Å from the guest, with z along the line, and at the core y normal to {111}. The crystal's nearest neighbours are 2.68 Å apart. A Löwdin charge depends on its basis, and suits only a comparison of the two places.", "clean_core": {"period_ang": 8.74, "in_8.74_ang_of_line": {"rings_of_3_4_5_or_7_atoms": {"5": 4, "7": 8}, "atoms_without_their_four_usual_neighbours": {"Al bonded to 1 Al and 3 Sb": 4}}, "shortest_and_longest_bonds_ang": {"Al–Sb": [2.62, 2.8], "Al–Al": [2.6, 2.6]}, "least_and_greatest_bond_angle_deg": [91, 136]}, "at_the_core": {"ang_from_the_core's_middle": 3.4, "side": "away from the extra half-plane (stretched)", "clean_site's_Voronoi_volume_percent_over_the_crystal's": 5.9, "clean_site's_neighbours": {"Sb": 4}, "electron's_potential_energy_at_the_clean_site_over_the_far_atoms'_eV": 0.01, "nearest_atoms": "4 Sb at 2.81–2.84 Å", "ang_off_its_site": 0.06, "host_atoms_that_moved_over_0.3_bonds": 0, "Lowdin_charge_e": 1.19, "moment_added_to_the_cell_muB": 0.0, "charge_correction_eV": 0.06, "atoms": ["Cd 0.00 0.00 0.00", "Sb -2.64 -0.95 0.12", "Sb -0.75 2.69 -0.38", "Sb 1.56 -0.87 -2.18", "Sb 1.58 -0.89 2.18", "Al 0.85 3.71 1.45", "Al 0.37 0.03 4.35", "Al -2.49 -3.60 0.11", "Al 1.45 -3.54 -2.13", "Al -3.87 -0.02 -2.07", "Al 0.37 0.03 -4.38", "Al 1.46 -3.56 2.23", "Al -3.85 -0.01 2.32", "Al 4.12 -0.02 -2.09", "Al 4.16 -0.05 2.28", "Al -0.66 3.73 -2.86", "Al -3.20 3.52 0.13"]}, "in_the_perfect_crystal": {"nearest_atoms": "4 Sb at 2.77 Å", "ang_off_its_site": 0.0, "host_atoms_that_moved_over_0.3_bonds": 0, "Lowdin_charge_e": 1.2, "moment_added_to_the_cell_muB": 0.0, "charge_correction_eV": 0.06, "atoms": ["Cd 0.00 0.00 0.00", "Sb 1.31 -0.93 -2.26", "Sb 1.31 -0.93 2.26", "Sb -2.62 -0.93 0.00", "Sb 0.00 2.77 0.00", "Al 0.03 -0.02 -4.37", "Al 0.03 -0.02 4.38", "Al -2.55 -3.56 0.00", "Al -3.81 -0.02 -2.17", "Al -1.25 3.60 -2.17", "Al -3.81 -0.02 2.17", "Al -1.25 3.60 2.17", "Al 2.51 3.59 0.00", "Al 1.28 -3.56 -2.21", "Al 1.28 -3.56 2.21", "Al 3.79 -0.02 -2.21", "Al 3.79 -0.02 2.21"]}}, "run_times": ["r²SCAN relaxation of the host alone in the dipole's cell, with a search for lower electronic states, in our DFT code (576 atoms): 659 s on 32 vCPUs (AMD EPYC).", "a search of a defect's sites and shapes, with the learned potential PET-MAD, 2 runs (576 atoms): 196 to 213 s each on 16 vCPUs (AMD EPYC, Intel Xeon).", "r²SCAN relaxation of the defect in the dipole's cell, with a search for lower electronic states, in our DFT code, 27 runs (576 atoms): 35 to 215 s each on one H100.", "relaxations with a learned potential, and not DFT, 8 runs (576 atoms): 3 to 8 s each on one shared H100.", "r²SCAN relaxation of the host after the guest has left, in the dipole's cell, with a search for lower electronic states, in our DFT code (576 atoms): 62 s on one H100.", "HSE06 single point of the defect in the dipole's cell, with a search for lower electronic states, in our DFT code, 4 runs (576 atoms): 63 to 70 s each on one H100.", "HSE06 single point of the host alone in the dipole's cell, with a search for lower electronic states, in our DFT code (576 atoms): 63 s on one H100.", "r²SCAN relaxation of carriers that the clean core traps, in the dipole's cell, with a search for lower electronic states, in our DFT code, 2 runs (576 atoms): 35 to 84 s each on one H100.", "HSE06 single point of carriers that the clean core traps, in the dipole's cell, with a search for lower electronic states, in our DFT code (576 atoms): 69 s on one H100.", "dielectric-dependent r²SCAN hybrid single point of the defect in the dipole's cell, with a search for lower electronic states, in our DFT code (576 atoms): 95 s on one H100.", "dielectric-dependent r²SCAN hybrid single point of the host alone in the dipole's cell, with a search for lower electronic states, in our DFT code (576 atoms): 90 s on one H100.", "r²SCAN relaxation of the host alone in the perfect supercell, with a search for lower electronic states, in our DFT code (576 atoms): 31 s on one H100.", "r²SCAN relaxation of the defect in the perfect supercell, with a search for lower electronic states, in our DFT code, 4 runs (576 atoms): 36 to 65 s each on one H100.", "HSE06 single point of the defect in the perfect supercell, with a search for lower electronic states, in our DFT code (576 atoms): 75 s on one H100.", "HSE06 single point of the host alone in the perfect supercell, with a search for lower electronic states, in our DFT code (576 atoms): 67 s on one H100.", "dielectric-dependent r²SCAN hybrid single point of the defect in the perfect supercell, with a search for lower electronic states, in our DFT code (576 atoms): 97 s on one H100.", "dielectric-dependent r²SCAN hybrid single point of the host alone in the perfect supercell, with a search for lower electronic states, in our DFT code (576 atoms): 93 s on one H100."]}